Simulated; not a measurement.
{"formula": "Ga5As3Se3", "space_group": "Pmm2", "property": "point defect", "of": {"defect": "F on Se's site", "site": ["Se", "1b", 0, 0.5, 0.7553]}, "method": {"name": "r²SCAN+rVV10 supercell at one k-point, searched from several starting structures in PBEsol, corrected for its size, and set against HSE06's band edges", "program": "VASP 6.6.1, with our DFT code for the band edges and the permittivity, and pydefect 0.10.1 for the correction"}, "notes": ["Charges from +1 to −3 were calculated, in a supercell of 55 atoms whose images lie 9.7 Å apart. There, at one mean-value k-point, away from Γ, VASP relaxed 19 defect structures with PBEsol, and then, with r²SCAN+rVV10, the best at each charge that the defect held. A relaxation stops, often at its first step in the second functional, once it is predicted to gain under 4 meV more in the first or 8 meV in the second, and that gain is counted. One that runs out of steps may have up to 50 meV left. The size correction (after Kumagai and Oba) uses a static permittivity of 11.1 to 12.8 by axis. Of two sites it is on the one that is lowest at a charge of +1, by 0.88 eV in PBEsol. Its other charges were started only there, and on another site its levels may differ.", "F₂ is taken as no richer than at 1000 K and 1 bar, and all else is at 0 K.", "Only the nearest neighbours are listed, so longer bonds may be left out."], "caution": "The crystal's structure or ground state is in some doubt; see the notes after the results.", "values": {"host_band_gap_eV": 1.47, "stable_charges": [1, -1], "transition_levels": [{"charges": "+1/-1", "above_valence_band_eV": 1.11, "below_conduction_band_eV": 0.36}], "formation_energy_with_fermi_level_at_valence_band_top_eV": {"+1": 0.18, "-1": 2.39, "-2": 4.53, "-3": 6.17}, "formation_energy_with_fermi_level_in_mid_gap_eV": 0.91, "growth_for_these_energies": {"favours_the_defect": "most", "chemical_potentials_from_elements_at_0_K_eV": {"F": -3.73, "Se": -0.77}, "in_equilibrium_with": ["the phases into which the crystal would decompose, in its place", "solid Ga₂Se₃ from the Materials Project", "solid GaF₃ from the Materials Project", "solid GaSe from the Materials Project"]}}, "structure": {"cell": {"a": 3.932, "b": 11.768, "c": 5.62}, "sites": [["Ga", "1a", 0, 0, 0], ["Ga", "2g", 0, 0.3419, 0.0079], ["Ga", "2h", 0.5, 0.1695, 0.5033], ["As", "1c", 0.5, 0, 0.2541], ["As", "2g", 0, 0.1718, 0.7573], ["Se", "1b", 0, 0.5, 0.7553], ["Se", "2h", 0.5, 0.3454, 0.2768]], "relaxed_in": "r²SCAN+rVV10", "starting_structure": "a calculated one, made by putting other elements into a structure from the Materials Project or the Crystallography Open Database and relaxing it with the learned potential PET-OMat"}, "ground_state": {"method": "r²SCAN+rVV10", "program": "our DFT code", "energy_above_hull_meV_per_atom": 7, "magnetic_order": "none"}, "notes_on_the_results": {"notes": ["Aligned by the mean electrostatic potential, HSE06's valence-band top lies 0.28 eV below r²SCAN+rVV10's, and its conduction-band bottom 0.26 eV above r²SCAN+rVV10's, whose gap is 0.93 eV with the supercell's settings. Unless it is said below, a deep level stays put while those edges move, so its depth changes by that edge's shift.", "The level (+1/−1) takes more than one electron at once (negative U), and there the charge 0 lies 0.16 eV higher with its electron self-trapped (and its self-interaction taken out).", "At a charge of +1, it has 2 Ga at 1.99 Å, where Se had 2 Ga at 2.34 Å, and lies 1.0 Å off the site. At a charge of −1, it has 1 Ga at 1.84 Å, where Se had 2 Ga at 2.34 Å (of which 1 Ga is now 3.14 Å away), and lies 1.2 Å off the site.", "These energies put the crystal 7 meV per atom above its competing phases of other formulas, which is within the functional's error, so it is taken as level with them, which narrows the chemical potentials' range or fixes them.", "The following capture's numbers are only for information, and aren't settled, since one of its two states is never stable. At a charge of 0 the defect can capture a hole from the valence-band top, which frees 1.27 eV. The atoms then move, by 4.0 amu^½ Å in mass-weighted distance, and give 0.52 eV to phonons, so the emission peaks at 0.75 eV. Of that relaxation, 0.04 eV is the correction for the cell's size, mostly for the ions' polarisation beyond it. The motion and its forces are only those within the cell. By the forces that set off that motion, the phonons' mean energy is 27 meV, and so the Huang–Rhys factor is 19. That makes the band 0.28 eV wide at half its height in the cold, and 0.40 eV at 300 K. The two states' parabolas cross 0.27 eV up, which is the classical barrier to capture without light. Any error in HSE06's gap passes into these energies. This capture is at the level (+1/0), 1.27 eV above the valence-band top and 0.20 eV below the conduction-band bottom. That isn't among the levels above, since the state at a charge of 0 misses being stable by 0.16 eV where it comes nearest. In that state the electron traps itself. 35% of its orbital is on one Ga, with 12% on one As and 15% in all on two Se nearby. The Ga's bond to F, of 1.99 Å, lengthens by 0.12 Å, its 2 bonds to Se, of 2.44 Å, lengthen by 0.14 Å, and its bond to As, of 2.47 Å, lengthens by 0.08 Å. The Ga moves 0.22 Å relative to those neighbours.", "With the Fermi level at the valence-band top, the formation energy is 1.44 eV at a charge of 0. By these runs that charge is never stable.", "The remaining notes are on the crystal's structure and ground state.", "At its size, the gap in r²SCAN+rVV10 is typically 20 to 40% too narrow, by our tests, and can be under half the real one."], "on_the_method": {"known_error": "Twenty donors' levels were 0.15 eV from measured ones on average, but the seven deeper than 0.1 eV were 0.4 off and the worst 1.4; formation energies were 0.5 eV off for Schottky and Frenkel pairs, nearly all in halides, and a like calculation of neutral oxygen vacancies was 0.8 eV off."}}, "run_times": {"this_property": ["Our DFT code, r²SCAN single point, 2 runs (11 atoms): 19 s (32 k-points) and 36 s (140 k-points) on 4 vCPUs (AMD EPYC).", "Our DFT code, r²SCAN single point with band energies (11 atoms, 100 k-points, bands at 118 k-points): 21 s on 16 vCPUs (AMD EPYC).", "Our DFT code, r²SCAN single point with band energies (11 atoms, 100 k-points, bands at 26 k-points): 25 s on 4 vCPUs (AMD EPYC).", "Our DFT code, HSE06 single point with band energies (11 atoms, 64 k-points, bands at 1 k-point): 3.2 min on 16 vCPUs (Intel Xeon).", "Our DFT code, r²SCAN single point with band energies (11 atoms, 72 k-points, bands at 4 k-points): 24 s on 4 vCPUs (Intel Xeon).", "Our DFT code, r²SCAN DFPT Γ-point phonons, permittivity and Born charges with their ground state (11 atoms, 100 k-points, further k-points of its own for the field's response): 3.0 min on 16 vCPUs (Intel Xeon).", "pydefect, finite-size charge corrections, 23 runs: 1 to 3 s each on 4 vCPUs, summing to 42 s.", "Its runs, timed or not, include those on the perfect crystal, and any on an element, but not those behind its hull of competing phases."]}}